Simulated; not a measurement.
{"formula": "EuIrGe2", "space_group": "Cmcm", "property": "Mössbauer parameters", "of": {"nucleus": "193Ir"}, "method": {"name": "r²SCAN", "program": "dft", "known_error": "These runs use the DFT code's usual PAW data, as the ground state did."}, "notes": ["The hyperfine field rests on the calculated magnetic order, leaves out its orbital and dipolar parts, which can be as large, and isn't given as a value. It has hardly been tested at this nucleus, and may be several times off.", "Spin–orbit coupling is left out, which can move the gradients at and beside Eu and Ir. In our tests it moved some heavy elements' by next to nothing, and Bi's in Bi₂Se₃ by over half.", "The gradients are those of the magnetic state, whose order, uneven filling of the orbitals or slight distortion can give a site a gradient or an asymmetry that the structure's symmetry forbids.", "The remaining notes are on the crystal's structure and ground state.", "r²SCAN puts Eu's filled 4f levels too high, which narrows the gap of a compound of divalent Eu or closes it, and its volume can be 5% too small. It also binds trivalent Eu too weakly, by about 0.6 eV for each Eu atom beyond its usual error, in our test against measurement.", "r²SCAN can choose the wrong magnetic order in a metal."], "values": {"sites": {"Ir": {"isomer_shift_mm_per_s": 0.64, "quadrupole_splitting_mm_per_s": 1.03, "Vzz_1e21_V_per_m2": 6.06, "asymmetry": 0.79, "Vzz_axis": "along c", "contact_hyperfine_field_T": null}}}, "structure": {"cell": {"a": 4.43, "b": 17.299, "c": 4.281}, "sites": [["Eu", "4c", 0, 0.1068, 0.25], ["Ir", "4c", 0, 0.3199, 0.25], ["Ge", "4c", 0, 0.4588, 0.25], ["Ge", "4c", 0, 0.7518, 0.25]], "relaxed_in": "r²SCAN", "starting_structure": "a calculated one from the Materials Project"}, "ground_state": {"method": "r²SCAN", "program": "dft", "energy_above_hull_meV_per_atom": 0, "magnetic_order": "antiferromagnetic"}, "notes_on_the_results": {"notes": ["The parameters are for atoms at rest. Velocities are for the γ ray of 73 keV. The splitting has the sign of eQVzz, for the ground level's tabulated quadrupole moment Q of +751 mb (Stone, IAEA, INDC(NDS)-0833, 2021).", "At Ir the calculation gives a contact hyperfine field of size 2.7 T.", "By Löwdin's projections in the DFT code, Ir's d orbitals hold 8.11 electrons, and dxy + dx²−y² − (dxz + dyz)/2 − dz² is 0.00, with z along the axis of Vzz. These counts move charge from anions to cations, so they compare only between sites with like neighbours, and to about 0.03 electron. A positive imbalance makes Vzz more positive, but uneven p orbitals, which aren't counted, often outweigh it.", "The isomer shift is against Ir metal, from the density at the nucleus by a straight line that is fitted to the measured shifts of 7 sites. So few sites make the known error itself unsure, and five of them are complex ions, which we calculated in salts of our own choice."]}, "run_times": {"this_property": ["r²SCAN single point with electric field gradients (16 atoms, 560 k-points, spin-polarised): 4.3 min on 16 vCPUs (Intel Xeon).", "r²SCAN single point with electric field gradients on a coarser k-mesh as a check (16 atoms, 294 k-points, spin-polarised): 56 s on 16 vCPUs (Intel Xeon).", "r²SCAN single point (16 atoms, 288 k-points, spin-polarised): 76 s on 16 vCPUs (AMD EPYC).", "Together these used 1.7 vCPU-hours."]}}